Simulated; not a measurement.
{"formula": "HgAl2Se4", "space_group": "I-4", "property": "effective masses", "method": {"name": "r²SCAN without spin–orbit coupling or phonons, as the bare bands' conductivity masses, averaged over each edge's carriers at 300 K", "program": "The DFT code and BoltzTraP2 26.3.1", "known_error": "In our tests against HSE06 with spin–orbit coupling, r²SCAN's mean masses were 8% off for the electrons of 12 semiconductors and 13% off for the holes of nine, which were mostly too light."}, "notes": ["A carrier's mass is the harmonic mean over directions.", "The distance to the next band is the least at one k-point, among the states within 0.1 eV of the edge.", "Spin–orbit coupling on its heavy atoms can change the masses markedly.", "Spin–orbit coupling splits a degenerate valence top, and can make the holes' density-of-states mass lighter.", "The remaining notes are on the crystal's structure and ground state.", "The gap in r²SCAN is typically 20 to 30% too narrow, by our tests.", "With spin–orbit coupling a gap in r²SCAN is usually too narrow, so it needn't be nearer the real one than the gap without."], "caution": "The crystal's structure or ground state is in some doubt; see the notes after the results.", "structure": {"cell": {"a": 5.811, "c": 10.819}, "sites": [["Hg", "2a", 0, 0, 0], ["Al", "2b", 0, 0, 0.5], ["Al", "2c", 0, 0.5, 0.25], ["Se", "8g", 0.2279, 0.2307, 0.6377]], "relaxed_in": "r²SCAN", "starting_structure": "a measured one from the Crystallography Open Database"}, "values": {"electron_mass_mₑ": 0.21, "electron_masses_by_direction_mₑ": {"in the ab plane": 0.18, "along c": 0.33}, "electron_density_of_states_mass_mₑ": 0.21, "effective_density_of_conduction_states_at_300_K_per_cm3": 2.4e+18, "conduction_bottom_at": "Γ", "distance_to_the_next_conduction_band_eV": 1.65, "hole_mass_mₑ": 1.6, "hole_masses_by_direction_mₑ": {"in the ab plane": 1.8, "along c": 1.3}, "hole_density_of_states_mass_mₑ": 6.0, "effective_density_of_valence_states_at_300_K_per_cm3": 3.7e+20, "valence_top_at": "Γ", "distance_to_the_next_valence_band_eV": 0.0}, "ground_state": {"method": "r²SCAN", "program": "dft", "energy_above_hull_meV_per_atom": 0, "magnetic_order": "none"}, "notes_on_the_results": {"notes": ["Two bands meet at the valence top.", "The remaining notes are on the crystal's structure and ground state.", "Learned potentials relaxed some other structures of this formula and put them higher, and DFT didn't calculate them, so one may still be lower."]}, "run_times": {"this_property": ["r²SCAN single point with band energies (7 atoms, 4×4×4 k-mesh, bands at 48 k-points): 13 s on 4 vCPUs (AMD EPYC).", "r²SCAN single point with band energies, 5 runs (7 atoms, 4×4×4 k-mesh): from 7 s (bands at 207 k-points) to 15 s (bands at 320 k-points) on 16 vCPUs (AMD EPYC), summing to 54 s.", "BoltzTraP2, band interpolation and Boltzmann transport (7 atoms, 4 bands, 772 irreducible k-points): 23 s on 4 vCPUs (AMD EPYC).", "Together these used 17 vCPU-minutes."]}}